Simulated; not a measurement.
{"molecule": "MoCl2(OEt)", "what": "The cross section and rate for the ionisation of dichloro(ethoxo)molybdenum by electrons, with its polarisability, in the gas", "formula": "C2H5Cl2MoO", "ligands": {"OEt": "ethoxo"}, "about": "Each species is calculated as one molecule in vacuum, in its lowest form found. Molecules are chosen to fill series, and some have never been made.", "series": ["The ions of MCl2(OEt), in the gas", "The ions of MoCl2X, in the gas", "The ions of MoClₙ(OEt), in the gas"], "method": {"structure": "The lowest form found of the neutral, a quartet, from starts that the learned potential OrbMol-v2 proposed. It was relaxed in ωB97X-D3(BJ), in PySCF.", "cross_section": "The binary-encounter-Bethe (BEB) model of Kim and Rudd (Phys. Rev. A 50, 3954), a formula with no fitted constant, on the binding and kinetic energies of Hartree–Fock orbitals from PySCF 2.15.1. Those are in def2-TZVP. The level with the largest share (82%) of the orbital that ωB97X-D3(BJ)'s ion lacks is moved to ωB97M-V's vertical ionisation energy, as is any that lies above that, and the others keep Hartree–Fock's energies, which are often too deep. The rates depend strongly on those levels, so they're rougher than the peak. It's the total over all the ions that a collision gives, but leaves out excitation followed by autoionisation. Orbitals of like energies are listed together. Atoms beyond Ne have that basis uncontracted, and SBKJC core potentials, after Huo and Kim (Chem. Phys. Lett. 319, 576). Ionisation from those cores is left out.", "on_G₀W₀'s_levels": "The same sum, on ωB97X-D3(BJ)'s orbitals in that basis, with their binding energies from PySCF's G₀W₀ (density-fitted, by analytic continuation), and with no level moved. Each estimates a band of the photoelectron spectrum, without spin–orbit coupling, though beyond about 20 eV a real band often breaks up into satellites. Levels that DFT puts deeper than 40 eV only keep DFT's energies, and are marked so. A level's make-up is Löwdin's, in the free atoms' orbitals. Each spin has levels of its own, which only roughly stand for the ion's multiplets.", "dipole_and_polarisability": "ωB97M-V without its VV10 term, in PySCF, with all electrons in x2c-TZVPPall and diffuse functions. The polarisability is the electronic part alone, from the dipole in small static fields."}, "checks_against_measurements": ["On 1 measured peak cross section of a transition metal's compound, BEB on Hartree–Fock's levels is off by 0.30 Å² (2.0%), but that is too few to judge. BEB on G₀W₀'s levels is off by 9.7%.", "The rates, and the cross sections away from the peak, aren't checked.", "On 23 measured first photoelectron bands of transition metals' compounds (mostly closed shells), G₀W₀ is off by a mean of 0.25 eV (2.6%) and at most 0.7 eV, which passes the limit of 5% that was set beforehand. Their deeper levels aren't checked.", "On 16 measured polarisabilities (of hydrides, halides, three metallocenes and OsO4), ωB97M-V is off by a mean of 0.31 Å³ (3.6%), which passes the limit of 6% that was set beforehand, as do its trends. It had no case like this one, so this counts as unchecked."], "vertical_ionisation_energy_eV": {"ωB97M-V": 8.6, "PBE0-D3(BJ)": 8.49, "r²SCAN-D4": 8.23, "B2GP-PLYP-D3(BJ)": 8.36, "CCSD(T)": 8.46}, "Hartree–Fock_orbitals_[binding_eV,kinetic_eV,electrons]": [[10.7, 43.6, 1], [10.9, 49.0, 1, "moved to the ionisation energy"], [11.4, 47.8, 1], [12.1, 33.0, 1], [12.3, 28.4, 1], [12.5, 23.0, 2], [12.7, 26.9, 2], [12.7, 33.3, 1], [13.0, 37.0, 1], [13.3, 34.7, 1], [13.5, 46.3, 1], [14.0, 29.5, 2], [14.0, 42.0, 1], [14.2, 25.5, 1], [14.7, 37.6, 1], [14.8, 31.3, 1], [15.3, 33.6, 3], [15.4, 36.4, 1], [17.2, 47.5, 2], [17.9, 41.2, 1], [18.4, 29.9, 2], [18.4, 41.3, 1], [23.5, 40.4, 2], [28.2, 40.1, 2], [29.0, 15.7, 4], [36.6, 71.3, 2], [48.1, 51.6, 1], [50.5, 50.0, 2], [54.7, 49.9, 2], [56.0, 49.6, 1], [81.7, 33.2, 1], [85.9, 32.6, 1], [306.8, 435.9, 4], [560.1, 794.4, 2]], "BEB_cross_section_Å²": {"10 eV": 0.101, "12 eV": 0.326, "15 eV": 1.78, "20 eV": 5.5, "30 eV": 10.9, "50 eV": 15.5, "70 eV": 16.6, "100 eV": 16.4, "200 eV": 13.2, "500 eV": 7.82, "1000 eV": 4.76}, "its_peak": {"eV": 78, "Å²": 16.7}, "BEB_rate_coefficient_for_Maxwellian_electrons_m³_per_s": {"kT = 2 eV": {"value": 3e-16, "with_the_methods'_highest_and_lowest_ionisation_energies": [3e-16, 3.3e-16]}, "kT = 3 eV": {"value": 2.7e-15, "with_the_methods'_highest_and_lowest_ionisation_energies": [2.7e-15, 2.8e-15]}, "kT = 5 eV": {"value": 1.9e-14, "with_the_methods'_highest_and_lowest_ionisation_energies": [1.9e-14, 2e-14]}, "kT = 10 eV": {"value": 1.1e-13, "with_the_methods'_highest_and_lowest_ionisation_energies": [1.1e-13, 1.1e-13]}}, "on_G₀W₀'s_levels": {"G₀W₀_levels_[binding_eV,kinetic_eV,electrons,make-up]": [[8.7, 49.5, 1, "60% Mo 4d, 38% Cl 3p"], [8.7, 55.2, 1, "65% Mo 4d"], [9.2, 48.2, 1, "74% Mo 4d"], [11.3, 36.7, 2, "58% Cl 3p, 28% O 2p"], [11.7, 27.8, 2, "80% Cl 3p"], [11.8, 31.0, 4, "71% Cl 3p"], [12.2, 26.2, 1, "83% Cl 3p"], [12.2, 40.8, 1, "36% Cl 3p, 28% O 2p"], [12.6, 30.1, 1, "61% Cl 3p, 36% Mo 4d"], [12.6, 43.8, 1, "28% C 2p, 24% O 2p"], [13.0, 29.8, 1, "53% Cl 3p"], [13.1, 26.4, 1, "79% Cl 3p"], [13.3, 29.4, 2, "58% Cl 3p, 20% Mo 4d"], [14.3, 34.6, 4, "42% C 2p, 29% H 1s"], [15.6, 45.2, 2, "45% C 2p, 34% O 2p"], [16.5, 43.0, 1, "37% C 2p, 37% O 2p"], [16.7, 42.7, 1, "36% O 2p, 36% C 2p"], [17.0, 29.5, 2, "56% C 2p, 22% H 1s"], [21.2, 42.0, 2, "31% C 2s, 30% H 1s"], [24.3, 15.9, 4, "91% Cl 3s"], [24.8, 41.8, 2, "50% C 2s, 26% H 1s"], [31.0, 71.4, 2, "64% O 2s"], [44.2, 51.0, 1, "100% Mo 4p", "DFT's"], [45.9, 49.8, 2, "97% Mo 4p", "DFT's"], [47.7, 50.0, 3, "98% Mo 4p", "DFT's"], [72.7, 33.2, 1, "98% Mo 4s", "DFT's"], [74.6, 33.1, 1, "98% Mo 4s", "DFT's"], [280.8, 435.5, 4, "99% C 1s", "DFT's"], [524.0, 793.8, 2, "100% O 1s", "DFT's"]], "BEB_cross_section_Å²": {"10 eV": 0.224, "12 eV": 0.752, "15 eV": 3.14, "20 eV": 7.6, "30 eV": 13.7, "50 eV": 18.6, "70 eV": 19.6, "100 eV": 19.0, "200 eV": 15.1, "500 eV": 8.86, "1000 eV": 5.37}, "its_peak": {"eV": 74, "Å²": 19.6}, "BEB_rate_coefficient_for_Maxwellian_electrons_m³_per_s": {"kT = 2 eV": 5.3e-16, "kT = 3 eV": 4.2e-15, "kT = 5 eV": 2.7e-14, "kT = 10 eV": 1.4e-13}, "agreement": "Its first level, at 8.71 eV, is 1% above ωB97M-V's vertical ionisation energy without its spin–orbit shift. Its peak is 17% above that on Hartree–Fock's levels, and its rate at kT = 3 eV is 60% above theirs."}, "in_ωB97M-V": {"dipole_moment_D": 3.36, "mean_polarisability_Å³": 14.6}, "atoms_in_ωB97X-D3(BJ)_Å": "Mo 0.000 0.000 0.000; Cl 1.269 0.177 -1.875; Cl -1.100 -1.904 0.571; C 2.061 0.368 2.309; C 1.061 1.511 2.277; O 0.092 1.360 1.237; H 2.779 0.522 3.118; H 2.622 0.308 1.371; H 1.559 -0.589 2.485; H 0.512 1.575 3.220; H 1.566 2.466 2.109", "run_times": ["ωB97X-D3(BJ) relaxations of a neutral species, with its vibrations, and its single points in four functionals and with spin–orbit coupling, and its ions at that structure, its Hartree–Fock orbitals and its dipole in small fields, in PySCF (11 atoms): 2,175 s on 8 vCPUs (AMD EPYC).", "ωB97X-D3(BJ) single points of a neutral and its cation, with the neutral's Hartree–Fock orbitals and G0W0 levels, in PySCF (11 atoms): 474 s on 4 vCPUs (Intel Xeon)."]}